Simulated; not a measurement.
{"material": "Pt(111) on WO₂(100) (tugarinovite structure)", "family": "metal films on ceramics with which they would react", "design": {"metal": "Pt(111)", "substrate": "WO2(100)"}, "interface": "Pt(111) on WO₂(100) (tugarinovite structure)", "metal_structure": "fcc", "model": "A clean film on a clean face, at 0 K. It is strained to a common cell with at least six of its atoms to a layer, and never to a smaller one or a multiple of that, even where the two lattices match, so it usually meets the face at many different sites. The work of adhesion is the work to part them, or twice the metal's surface energy if that is less. The contact angle follows from it by the Young–Dupré equation.", "method": "r²SCAN+rVV10 with PAW at 450 eV, in the DFT code. The learned potential PET-MAD searched for the face's reconstruction and the film's placing, and DFT relaxed the lowest that it found, with the ceramic's lower half held and the film's outer layers rigid. There is no dipole correction. Each material's crystal and surface energy, and an insulator's band edges, were calculated once beforehand, and aren't among this design's timed runs.", "check_against_measurements": {"summary": "This method failed its check. On 45 pairs that would react, changes in the work of adhesion were 1.3 J/m² from those of liquid drops, mostly read at second hand, where 0.45 was allowed and predicting none gives 0.94. Under half of the large changes had the right sign. The drops' works were divided by 0.78, for temperature. A real drop lies on the products of its reaction, while this film lies on the unreacted crystal. The angle was not scored, and the height and any barrier are unchecked.", "properties": {}}, "known_limit": "There is no Hubbard U, and no spin unless the metal is a magnet, so the oxide's metal ions at the cut face may be poorly described.", "work_of_adhesion_J_per_m2": 2.01, "work_to_part_J_per_m2": 2.01, "work_to_part_before_sides_relax_J_per_m2": 2.85, "work_to_part_by_PET_MAD_J_per_m2": 1.51, "given_back_as_sides_relax_J_per_m2": {"film": 0.12, "ceramic": 0.71}, "contact_angle_degrees": 92, "metal_surface_energy_J_per_m2": 2.1, "ceramic_surface_energy_mean_of_both_faces_J_per_m2": 1.91, "first_layer_above_highest_ceramic_atom_angstrom": 2.08, "first_layer_to_nearest_ceramic_atom": {"Pt–O": {"least_angstrom": 2.2, "mean_angstrom": 2.73, "film_atoms": 13, "film_atoms_near_the_least": 4, "near_means_within_angstrom": 0.35}, "Pt–W": {"least_angstrom": 2.59, "mean_angstrom": 2.97, "film_atoms": 13, "film_atoms_near_the_least": 6, "near_means_within_angstrom": 0.35}}, "in_the_top_angstrom_of_a_cell_of_the_bare_face": "2 O and 2 W", "area_angstrom2": 83.2, "film_principal_strains": [0.0257, -0.0652], "angle_as_laid_between_film_shortest_in_plane_bond_and_face_shortest_repeat_degrees": 9.4, "k_mesh": [4, 3, 1], "crystals": ["WO₂ is indexed in P21/c, with a = 5.550 Å, b = 4.898 Å, c = 5.660 Å, β = 120.7°, as DFT relaxed it. It started from the Crystallography Open Database's entry 1548686, which PET-MAD relaxed first."], "structure_relaxed_by_PET_MAD": {"cell_angstrom": [[4.898, 5.66, 0.0], [-9.797, 5.66, 0.0], [0.0, 0.0, 28.433]], "elements": ["O", "O", "O", "O", "O", "O", "W", "W", "W", "W", "W", "W", "O", "O", "O", "O", "O", "O", "O", "O", "O", "O", "O", "O", "W", "W", "W", "W", "W", "W", "O", "O", "O", "O", "O", "O", "O", "O", "O", "O", "O", "O", "W", "W", "W", "W", "W", "W", "O", "O", "O", "O", "O", "O", "O", "O", "O", "O", "O", "O", "W", "W", "W", "W", "W", "W", "O", "O", "O", "O", "O", "O", "Pt", "Pt", "Pt", "Pt", "Pt", "Pt", "Pt", "Pt", "Pt", "Pt", "Pt", "Pt", "Pt", "Pt", "Pt", "Pt", "Pt", "Pt", "Pt", "Pt", "Pt", "Pt", "Pt", "Pt", "Pt", "Pt", "Pt", "Pt", "Pt", "Pt", "Pt", "Pt", "Pt", "Pt", "Pt", "Pt", "Pt", "Pt", "Pt", "Pt", "Pt", "Pt", "Pt", "Pt", "Pt", "Pt", "Pt", "Pt", "Pt", "Pt", "Pt", "Pt"], "positions_angstrom": [[-6.232, 4.989, 5.501], [3.564, 4.989, 5.501], [-1.334, 4.989, 5.501], [-1.116, 7.819, 5.5], [-6.015, 7.819, 5.5], [-1.116, 2.159, 5.5], [-0.146, 6.212, 6.256], [-5.044, 6.212, 6.256], [-0.146, 0.552, 6.256], [-2.304, 9.043, 6.255], [2.594, 3.383, 6.255], [-2.304, 3.383, 6.255], [-3.549, 7.511, 6.683], [1.35, 1.851, 6.683], [1.35, 7.511, 6.683], [-3.8, 10.34, 6.681], [1.099, 4.68, 6.681], [-3.8, 4.68, 6.681], [-6.266, 3.849, 7.868], [-6.266, 9.509, 7.868], [-1.368, 3.849, 7.868], [-1.082, 6.678, 7.869], [-5.981, 6.678, 7.869], [-1.082, 1.018, 7.869], [-2.514, 7.92, 8.403], [-7.413, 7.92, 8.403], [-2.514, 2.26, 8.403], [-4.834, 10.75, 8.404], [0.064, 5.09, 8.404], [-4.834, 5.09, 8.404], [-3.93, 9.081, 9.163], [0.968, 3.421, 9.163], [-3.93, 3.421, 9.163], [-3.418, 6.251, 9.163], [-8.316, 6.251, 9.163], [1.481, 6.251, 9.163], [-1.502, 7.914, 10.204], [-6.38, 7.928, 10.197], [-1.474, 2.282, 10.203], [-5.867, 5.081, 10.193], [3.95, 5.096, 10.203], [-0.959, 5.103, 10.205], [-4.954, 3.361, 11.015], [-4.948, 9.036, 11.014], [-0.005, 3.412, 11.026], [-2.427, 6.195, 11.01], [-7.308, 6.219, 11.001], [2.515, 6.24, 11.022], [-3.856, 7.455, 11.486], [1.076, 1.813, 11.484], [1.042, 7.437, 11.475], [-3.505, 10.292, 11.493], [1.432, 4.644, 11.485], [-3.513, 4.595, 11.454], [-1.415, 6.632, 12.629], [-6.267, 6.655, 12.584], [-1.336, 1.059, 12.624], [-5.957, 3.82, 12.651], [-5.938, 9.521, 12.63], [-1.048, 3.856, 12.63], [-7.432, 5.051, 13.232], [2.459, 5.134, 13.275], [-2.567, 5.015, 13.274], [-4.828, 7.87, 13.297], [0.12, 2.311, 13.288], [0.038, 7.841, 13.269], [-3.486, 9.093, 13.666], [1.558, 3.444, 13.762], [-3.441, 3.329, 13.718], [-3.917, 6.201, 13.665], [-8.716, 6.33, 13.814], [0.949, 6.171, 13.756], [-2.32, 10.09, 15.977], [1.417, 13.072, 16.158], [0.276, 10.518, 16.11], [-3.947, 12.158, 16.025], [-5.064, 9.524, 15.964], [-1.233, 12.666, 15.782], [-6.555, 11.693, 15.757], [-2.843, 14.781, 15.969], [-8.048, 13.959, 16.073], [-9.193, 11.402, 16.012], [-5.484, 14.307, 15.78], [-10.686, 13.573, 15.75], [-6.863, 16.566, 15.822], [-1.137, 11.101, 18.359], [-2.247, 8.478, 18.349], [1.534, 11.506, 18.398], [-2.646, 13.261, 18.301], [-3.781, 10.637, 18.345], [-0.013, 13.693, 18.377], [-5.278, 12.821, 18.293], [-6.42, 10.21, 18.292], [-6.764, 15.004, 18.323], [-7.895, 12.387, 18.336], [-4.155, 15.432, 18.31], [-9.422, 14.553, 18.375], [-10.543, 11.959, 18.303], [0.135, 12.122, 20.666], [-0.995, 9.509, 20.666], [-2.126, 6.897, 20.666], [-1.372, 14.299, 20.666], [-2.502, 11.686, 20.666], [-3.633, 9.074, 20.666], [-4.01, 13.863, 20.666], [-5.14, 11.251, 20.666], [-5.517, 16.04, 20.666], [-6.647, 13.428, 20.666], [-7.778, 10.816, 20.666], [-8.154, 15.605, 20.666], [-9.285, 12.992, 20.666], [-2.377, 10.09, 22.933], [1.391, 13.138, 22.933], [0.261, 10.525, 22.933], [-3.884, 12.267, 22.933], [-5.014, 9.654, 22.933], [-1.246, 12.702, 22.933], [-6.522, 11.831, 22.933], [-2.754, 14.879, 22.933], [-8.029, 14.008, 22.933], [-9.159, 11.396, 22.933], [-5.391, 14.444, 22.933], [-10.666, 13.573, 22.933], [-6.898, 16.621, 22.933]]}, "structure_relaxed_by_DFT": {"cell_angstrom": [[4.898, 5.66, 0.0], [-9.797, 5.66, 0.0], [0.0, 0.0, 28.433]], "elements": ["O", "O", "O", "O", "O", "O", "W", "W", "W", "W", "W", "W", "O", "O", "O", "O", "O", "O", "O", "O", "O", "O", "O", "O", "W", "W", "W", "W", "W", "W", "O", "O", "O", "O", "O", "O", "O", "O", "O", "O", "O", "O", "W", "W", "W", "W", "W", "W", "O", "O", "O", "O", "O", "O", "O", "O", "O", "O", "O", "O", "W", "W", "W", "W", "W", "W", "O", "O", "O", "O", "O", "O", "Pt", "Pt", "Pt", "Pt", "Pt", "Pt", "Pt", "Pt", "Pt", "Pt", "Pt", "Pt", "Pt", "Pt", "Pt", "Pt", "Pt", "Pt", "Pt", "Pt", "Pt", "Pt", "Pt", "Pt", "Pt", "Pt", "Pt", "Pt", "Pt", "Pt", "Pt", "Pt", "Pt", "Pt", "Pt", "Pt", "Pt", "Pt", "Pt", "Pt", "Pt", "Pt", "Pt", "Pt", "Pt", "Pt", "Pt", "Pt", "Pt", "Pt", "Pt", "Pt"], "positions_angstrom": [[-6.232, 4.989, 5.501], [3.564, 4.989, 5.501], [-1.334, 4.989, 5.501], [-1.116, 7.819, 5.5], [-6.015, 7.819, 5.5], [-1.116, 2.159, 5.5], [-0.146, 6.212, 6.256], [-5.044, 6.212, 6.256], [-0.146, 0.552, 6.256], [-2.304, 9.043, 6.255], [2.594, 3.383, 6.255], [-2.304, 3.383, 6.255], [-3.549, 7.511, 6.683], [1.35, 1.851, 6.683], [1.35, 7.511, 6.683], [-3.8, 10.34, 6.681], [1.099, 4.68, 6.681], [-3.8, 4.68, 6.681], [-6.266, 3.849, 7.868], [-6.266, 9.509, 7.868], [-1.368, 3.849, 7.868], [-1.082, 6.678, 7.869], [-5.981, 6.678, 7.869], [-1.082, 1.018, 7.869], [-2.514, 7.92, 8.403], [-7.413, 7.92, 8.403], [-2.514, 2.26, 8.403], [-4.834, 10.75, 8.404], [0.064, 5.09, 8.404], [-4.834, 5.09, 8.404], [-3.93, 9.081, 9.163], [0.968, 3.421, 9.163], [-3.93, 3.421, 9.163], [-3.418, 6.251, 9.163], [-8.316, 6.251, 9.163], [1.481, 6.251, 9.163], [-1.508, 7.941, 10.218], [-6.38, 7.953, 10.203], [-1.475, 2.308, 10.214], [-5.85, 5.106, 10.209], [3.958, 5.105, 10.215], [-0.957, 5.13, 10.208], [-4.94, 3.385, 10.998], [-4.955, 9.04, 10.993], [0.001, 3.436, 11.009], [-2.425, 6.218, 10.987], [-7.31, 6.231, 10.985], [2.518, 6.261, 11.004], [-3.886, 7.446, 11.482], [1.077, 1.823, 11.479], [1.029, 7.437, 11.48], [-3.507, 10.291, 11.466], [1.442, 4.648, 11.481], [-3.478, 4.594, 11.458], [-1.45, 6.658, 12.637], [-6.295, 6.667, 12.603], [-1.348, 1.086, 12.631], [-5.93, 3.841, 12.652], [-5.911, 9.499, 12.646], [-1.014, 3.897, 12.639], [-7.436, 5.022, 13.198], [2.466, 5.146, 13.229], [-2.532, 5.014, 13.262], [-4.841, 7.819, 13.335], [0.123, 2.316, 13.251], [0.037, 7.852, 13.242], [-3.467, 9.007, 13.586], [1.593, 3.424, 13.739], [-3.397, 3.28, 13.732], [-3.952, 6.113, 13.644], [-8.731, 6.296, 13.776], [0.922, 6.138, 13.737], [-2.27, 10.132, 15.818], [1.463, 13.13, 16.063], [0.302, 10.551, 16.039], [-3.915, 12.163, 15.962], [-5.006, 9.559, 15.909], [-1.175, 12.72, 15.694], [-6.535, 11.702, 15.702], [-2.81, 14.8, 15.894], [-8.01, 14.01, 15.939], [-9.169, 11.398, 15.907], [-5.438, 14.303, 15.733], [-10.651, 13.584, 15.708], [-6.835, 16.589, 15.773], [-1.125, 11.115, 18.256], [-2.233, 8.496, 18.241], [1.55, 11.513, 18.284], [-2.631, 13.265, 18.203], [-3.761, 10.636, 18.251], [-0.003, 13.69, 18.274], [-5.272, 12.818, 18.222], [-6.414, 10.214, 18.207], [-6.764, 14.999, 18.217], [-7.885, 12.399, 18.201], [-4.153, 15.443, 18.21], [-9.417, 14.56, 18.258], [-10.533, 11.971, 18.207], [0.115, 12.12, 20.548], [-1.016, 9.507, 20.548], [-2.146, 6.895, 20.548], [-1.393, 14.296, 20.548], [-2.523, 11.684, 20.548], [-3.653, 9.072, 20.548], [-4.03, 13.861, 20.548], [-5.161, 11.249, 20.548], [-5.537, 16.038, 20.548], [-6.668, 13.426, 20.548], [-7.798, 10.813, 20.548], [-8.175, 15.602, 20.548], [-9.306, 12.99, 20.548], [-2.397, 10.088, 22.814], [1.371, 13.135, 22.814], [0.24, 10.523, 22.814], [-3.905, 12.265, 22.814], [-5.035, 9.652, 22.814], [-1.267, 12.7, 22.814], [-6.542, 11.829, 22.814], [-2.774, 14.877, 22.814], [-8.05, 14.006, 22.814], [-9.18, 11.394, 22.814], [-5.412, 14.442, 22.814], [-10.687, 13.571, 22.814], [-6.919, 16.618, 22.814]]}, "notes_on_the_results": {"warnings": ["By PET-MAD's energies of known phases, these two would react, by 0.09 eV an atom. This is their contact before any new phase has grown."]}, "run_times": ["search of a film's placings with PET-MAD (124 atoms): 90 s on 16 vCPUs (AMD EPYC).", "r²SCAN+rVV10 relaxation of a slab, 5 runs (52 to 124 atoms): 58 to 955 s each on 16 vCPUs (Intel Xeon)."]}